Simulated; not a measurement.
{"formula": "Na6O(PO4)Cl", "space_group": "F-43m", "property": "spin–orbit splittings at the band edges", "method": {"name": "r²SCAN with spin–orbit coupling", "program": "dft", "known_error": "In our tests on 11 semiconductors with no atom heavier than tellurium, r²SCAN's split-off energies were typically 5% under the measured ones (in Carrier and Wei, arXiv:cond-mat/0403409), while its gaps are usually too narrow, and its spin splittings have had only one test against measurement (Sakano et al., arXiv:1205.3005)."}, "notes": ["The bands, and so the gap, were made self-consistent with spin–orbit coupling, with no atom moved.", "The remaining notes are on the crystal's structure and ground state.", "The gap in r²SCAN is typically 20 to 30% too narrow, by our tests."], "structure": {"cell": {"a": 9.339}, "sites": [["Na", "24f", 0.2361, 0, 0], ["P", "4c", 0.25, 0.25, 0.25], ["O", "4a", 0, 0, 0], ["O", "16e", 0.3459, 0.3459, 0.3459], ["Cl", "4d", 0.75, 0.75, 0.75]], "relaxed_in": "r²SCAN", "starting_structure": "a calculated one, made by putting other elements into a structure from the Materials Project or the Crystallography Open Database and relaxing it with the learned potential PET-OMat"}, "values": {"r²SCAN_gap_without_the_coupling_eV": 3.06, "r²SCAN_gap_with_the_coupling_eV": 3.05, "valence_top_at": "X", "conduction_bottom_at": "Γ", "valence_spin_splitting_meV": 0, "valence_spin_splitting_coefficient_α_eV_Å": "under 0.05", "conduction_spin_splitting_meV": 0, "conduction_spin_splitting_coefficient_α_eV_Å": "under 0.05"}, "ground_state": {"method": "r²SCAN", "program": "dft", "energy_above_hull_meV_per_atom": 28, "magnetic_order": "none"}, "notes_on_the_results": {"notes": ["Without the coupling, the valence edge at W has three levels within 62 meV. With it, the second pair of levels there lies 42 meV lower than the first, and the third 60 meV lower. The closest fit to one threefold level has a split-off energy of 17 meV. That doesn't count as a value, since unrelated levels can fit so small an energy by chance.", "Without the coupling, the conduction edge isn't a threefold level that lies clear of the other bands, so it gets no split-off energy.", "Spins at the valence edge: the band's two branches lie within 1 meV of each other. Near X they have no splitting that is linear in k, or one with a coefficient under 0.05 eV Å.", "Spins at the conduction edge: the band's two branches lie within 1 meV of each other. Near Γ they have no splitting that is linear in k, or one with a coefficient under 0.05 eV Å."]}, "run_times": {"this_property": ["r²SCAN+SOC single point with band energies (13 atoms, 4×4×4 k-mesh, with a search for the band edges over many further k-points): 18 s on 16 vCPUs (Intel Xeon)."]}}